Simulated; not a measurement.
{"formula": "Cu2ZrSe2S", "space_group": "C2/m", "property": "large polarons", "method": {"name": "r²SCAN, by Fröhlich's model and Feynman's solution of it, from the band masses, the Born charges and the vibrations at Γ", "program": "dft", "known_error": "In our tests on six simple semiconductors and halides, the electrons' coupling lay within 20% of the value that follows from measurements in five (listed by Devreese, arXiv:cond-mat/0004497) and was half of it in CuCl (whose measured phonon we took from memory), and holes, edges of d or f bands and compounds of Pb, Bi or Po weren't tested."}, "notes": ["Spin–orbit coupling is left out. Where an edge is made of the levels of Se, other than s levels, it can change that carrier's mass severalfold, and the other values change with the mass.", "Masses are in electron masses, at the polar phonons' energy from each band edge, and α is the Fröhlich coupling. The model leaves out short-range forces, which can trap a carrier whatever its α.", "Here k is in the reciprocal vectors of the cell that is given.", "The remaining notes are on the crystal's structure and ground state.", "r²SCAN puts Cu's and Ag's filled d levels too high, so such a compound's gap is typically 0.6 to 1.1 eV too narrow, and can close."], "caution": "Some of these results are doubtful; see the notes after them.", "structure": {"cell": {"a": 18.924, "b": 3.849, "c": 6.81, "beta": 96.5}, "sites": [["Cu", "4i", 0.0419, 0, 0.1677], ["Cu", "4i", 0.2906, 0, 0.5628], ["Zr", "4i", 0.3558, 0, 0.9564], ["Se", "4i", 0.2459, 0, 0.2183], ["Se", "4i", 0.4182, 0, 0.6383], ["S", "4i", 0.083, 0, 0.8566]], "relaxed_in": "r²SCAN", "starting_structure": "a calculated one from the Open Quantum Materials Database"}, "values": {"electron_frohlich_coupling": 0.686, "electron_polaron_binding_meV": 18, "electron_polaron_mass_m_e": 1.0, "hole_frohlich_coupling": 0.563, "hole_polaron_binding_meV": 15, "hole_polaron_mass_m_e": 0.64, "mean_longitudinal_polar_phonon_meV": 26}, "ground_state": {"method": "r²SCAN", "program": "dft", "energy_above_hull_meV_per_atom": 0, "magnetic_order": "none"}, "notes_on_the_results": {"notes": ["ε∞ is 9.97 and ε₀ is 14.9, and 1/ε∞ − 1/ε₀, as a mean over directions, is 0.0307. The longitudinal polar modes that screen most lie between 16 and 41 meV.", "Electrons, at the zone-boundary point k = (0, 0, 0.5): the conductivity mass is 0.89, and α uses ⟨√m⟩² = 1.0. Summed over the polar modes, α is 0.69, and with a mean phonon of 27 meV the length √(ħ/2mω) is 11.8 Å. The polaron is bound by 18.4 meV, and its mass is 1.0. With the band's anisotropy, the coupling is taken to add to the polaron's mass as α = 0.90 would in a round band. By direction and band, the masses run from about 0.47 to 2.9 or more, so one mass stands for them only roughly. Another valley at the zone-boundary point k = (1, 0, 0), 0.12 eV further from the gap, is left out.", "Holes, at Γ: the conductivity mass is 0.55, and α uses ⟨√m⟩² = 0.74. Summed over the polar modes, α is 0.56, and with a mean phonon of 27 meV the length √(ħ/2mω) is 13.9 Å. The polaron is bound by 15.1 meV, and its mass is 0.64. With the band's anisotropy, the coupling is taken to add to the polaron's mass as α = 0.88 would in a round band. By direction and band, the masses run from about 0.23 to 2.3 or more, so one mass stands for them only roughly.", "With so narrow a calculated gap, ε∞ and a light band's mass can be far off, and the polarons' values with them."]}, "run_times": {"this_property": ["r²SCAN DFPT Γ-point phonons, permittivity and Born charges with their ground state (12 atoms, 160 k-points, 640-point k-mesh for the density and further k-points of its own for the field's response): 5.7 min on 16 vCPUs (AMD EPYC).", "r²SCAN single point with band energies, 2 runs (12 atoms, 135 k-points, bands at 105 k-points): 11 to 12 s each on 16 vCPUs (Intel Xeon).", "r²SCAN single point with band energies, 3 runs (12 atoms, 135 k-points, bands at 5 k-points): 25 to 32 s each on 4 vCPUs (Intel Xeon), summing to 87 s.", "Together these used 1.7 vCPU-hours."]}}